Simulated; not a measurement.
{"formula": "BiNbO4", "space_group": "P-1", "property": "elastic stiffness", "method": {"name": "r²SCAN, from the stresses under strains of about 1% with the atoms relaxed, at 0 K", "program": "dft", "known_error": "In our tests of r²SCAN on semiconductors and insulators without moments, the bulk modulus was typically 6% from the measured one (167 crystals), and the shear modulus 4%, mostly too high (57)."}, "notes": ["The constants are the independent ones, in Voigt's notation, with x along a and y in the plane of a and b.", "The first three moduli are a polycrystal's, as Hill's means of Reuss's and Voigt's bounds, and they give the sound speeds and the Debye temperature. The hydrostatic bulk modulus is a single crystal's, in the limit of zero pressure. The minimum conductivity is Cahill's estimate of what vibrations alone would carry in the same solid fully disordered, at high temperature, and isn't the crystal's.", "An elastically stable crystal can still have unstable vibrations.", "The values leave out spin–orbit coupling.", "The remaining notes are on the crystal's structure and ground state.", "A real form can lie above another if it is made at high pressure or temperature. DFT can also misrank two forms, as r²SCAN puts rutile above anatase, and hcp Co above bcc.", "With spin–orbit coupling a gap in r²SCAN is usually too narrow, so it needn't be nearer the real one than the gap without."], "caution": "The crystal's structure or ground state is in some doubt; see the notes after the results.", "values": {"bulk_modulus_GPa": 87.8, "shear_modulus_GPa": 48.6, "young_modulus_GPa": 123, "poisson_ratio": 0.27, "elastically_stable": true, "elastic_constants_GPa": {"C11": 192, "C12": 49.4, "C13": 68.7, "C22": 174, "C23": 47.3, "C33": 114, "C44": 37.0, "C55": 64.9, "C66": 55.0, "C14": -9.0, "C15": -12.5, "C16": 17.4, "C24": 6.7, "C25": 1.3, "C26": 1.2, "C34": 0.7, "C35": -2.9, "C36": -7.8, "C45": -4.7, "C46": 3.9, "C56": 8.2}, "density_g_per_cm3": 7.36, "hydrostatic_bulk_modulus_GPa": 85.4, "bulk_modulus_bounds_GPa": [85.4, 90.1], "shear_modulus_bounds_GPa": [44.9, 52.4], "universal_anisotropy_index": 0.89, "bulk_over_shear_modulus": 1.8, "young_moduli_along_x_y_z_GPa": [132, 150, 79.7], "linear_compressibilities_along_x_y_z_per_TPa": [2.17, 3.48, 6.06], "longitudinal_sound_speed_km_per_s": 4.55, "transverse_sound_speed_km_per_s": 2.57, "mean_sound_speed_km_per_s": 2.86, "debye_temperature_K": 355, "minimum_lattice_thermal_conductivity_W_per_m_K": 0.94}, "measured": ["Measured on BiNbO4 (phase not stated): density 7.297 g/cm³ (from XRD lattice parameters)."], "structure": {"cell": {"a": 5.543, "b": 7.651, "c": 7.973, "alpha": 77.78, "beta": 89.75, "gamma": 92.86}, "sites": [["Bi", "2i", 0.2167, 0.1667, 0.1263], ["Bi", "2i", 0.2652, 0.122, 0.6281], ["Nb", "2i", 0.255, 0.6747, 0.1779], ["Nb", "2i", 0.2768, 0.6554, 0.6783], ["O", "2i", 0.0387, 0.8443, 0.6472], ["O", "2i", 0.0625, 0.4534, 0.7177], ["O", "2i", 0.0585, 0.894, 0.1765], ["O", "2i", 0.2009, 0.6705, 0.9515], ["O", "2i", 0.3434, 0.6807, 0.4473], ["O", "2i", 0.421, 0.4481, 0.2285], ["O", "2i", 0.46, 0.17, 0.8612], ["O", "2i", 0.4941, 0.1039, 0.322]], "relaxed_in": "r²SCAN", "starting_structure": "a measured one from the Crystallography Open Database"}, "ground_state": {"method": "r²SCAN", "program": "dft", "energy_above_hull_meV_per_atom": 8, "magnetic_order": "none"}, "notes_on_the_results": {"notes": ["The remaining notes are on the crystal's structure and ground state.", "The crystal lies 8 meV per atom above another structure of this formula, a measured one (COD 1532718) in space group Pnna.", "Without spin–orbit coupling, a wide gap in r²SCAN of an oxide of Bi is typically within about 10% of the measured edge of absorption."]}, "run_times": {"this_property": ["r²SCAN relaxation in a fixed cell for the elastic constants, 13 runs (24 atoms, 60 k-points): from 54 s (11 steps) to 4.6 min (12 steps) on 16 vCPUs, summing to 32 min."]}}